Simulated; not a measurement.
{"step": "SiHCH3* → CH3* + SiH*", "face": "PtSi(011)", "about": "Part of a network of reactions for the thermal atomic layer deposition of PtSi on itself. The slab was cut from the crystal at rev-vdW-DF2's lattice (a = 5.657, b = 3.626, c = 5.967 Å), and is 8.2 Å thick, with its lowest 50% of atoms held and Si outermost. In rev-vdW-DF2 it had the lowest surface energy of 37 endings of 9 low-index faces that aren't polar, each in its smallest cell, at chemical potentials midway between those of the film's equilibria with its two neighbouring solids. In rev-vdW-DF2's tests of this slab with Cl, CO and an adatom, a finer k-mesh than the energies' moved an energy of adsorption by up to 0.02 eV (1.4%), and more held layers by 0.11 eV (9.7%), where the percentages are of those energies' mean size.", "method": "Plane-wave PAW DFT in our DFT code. rev-vdW-DF2 made the structures and vibrations, from starts that learned potentials proposed, and r²SCAN+rVV10, optB88-vdW and RPBE are single points on those structures. optB88-vdW is close kin to rev-vdW-DF2, so their agreement shows little, and RPBE has no dispersion, so it binds large fragments too weakly. A star marks what is adsorbed. Each fragment is alone in its cell on a clean face, where a film that grows is crowded and rough. Energies are electronic, with no zero-point energy unless they say so. The slab is Pt48Si48, with its lowest 48 atoms held, in a cell of 1.58 nm² by 25 Å, with a dipole correction. Its k-mesh is 2×2 shifted for structures and 2×2 shifted for energies, which are extrapolated from a Gaussian smearing of 0.2 eV. Each energy had a search for lower electronic states. rev-vdW-DF2's also tested for a magnet, and the other methods have spin only where it found one. Wavenumbers are with the slab held still, so by the reduced mass the stretch of a bond to one of its atoms is too low, by up to about half where that atom is much the lighter. Reactants and products are each at their lowest found, and apart, from runs that aren't among those timed here. Atoms count as bonded within 1.22 times the sum of their covalent radii plus 0.1 Å, and hollows of different stacking aren't told apart.", "search": "The learned potential PET-MAD began 18 scans and 40 guesses with the bonds half made, and refined the lowest, which it also tried at 24 other places. Another learned potential climbed from 32 copies of the lowest tops. DFT tried 3 of the lowest paths, and a lower one may exist. Moves between sites and conformers are taken to be faster than the step. One calculator jumped between all these structures, which is the likely cause of any warning on its trajectory's energy.", "known_errors": ["Against 15 barriers of small molecules on Ru, Rh, Ir and NiAl, derived from measurements (three are those of functionals that match molecular beams, one of them RPBE), the mean absolute error was 0.41 eV (46% of the mean size) in rev-vdW-DF2, 0.50 (55%) in r²SCAN+rVV10, 0.35 (39%) in optB88-vdW and 0.16 (18%) in RPBE. On average rev-vdW-DF2 put the 7 from the gas 0.56 eV (77%) too low, the 5 splittings on the surface 0.29 eV (31%) too low and the 3 recombinations 0.28 eV (22%) too high. In rev-vdW-DF2, 29 differences between them of over 0.2 eV (0.87 on average) were 58% off, and 86% had the right sign. So rev-vdW-DF2 missed our pass mark (0.2 eV and 25%, with differences under 50% off and 85% right in sign). RPBE met it. Trends between faces are barely tested. No measured case had a halogen, a precursor or a large ligand, or was on Mo or a silicide.", "A random 162 steps were searched again on PET-MAD alone, about three times as hard and from another seed. In rev-vdW-DF2 its top was over 0.1 eV lower (about 14% of a typical barrier) in 24, and that much higher in 11. Only 10 of the lower ones were converged saddles that lead to the products, and those were at most 0.5 eV lower.", "As a test of the program alone, VASP made r²SCAN+rVV10 single points on the same structures for 1099 steps of smaller fragments without spin. Its barriers differed from our DFT code's by a mean 0.004 eV (0.6% of their mean size), and by at most 0.03."], "outcome": "The top is a saddle that was converged on DFT's forces, with a negative curvature along its mode. DFT relaxations from its two sides gave the structures before and after it. Those could stop at 0.05 eV/Å, so either may be a shelf and no true minimum.", "top_above_the_reactants_eV": {"rev-vdW-DF2": 1.02, "r²SCAN+rVV10": 1.1, "optB88-vdW": 1.11, "RPBE": 1.2, "range": "0.18 eV, 16% of their mean size (0.09 eV without RPBE)"}, "reaction_energy_eV": {"rev-vdW-DF2": -0.47, "r²SCAN+rVV10": -0.5, "optB88-vdW": -0.45, "RPBE": -0.43, "range": "0.07 eV, 15% of their mean size (0.05 eV without RPBE)", "signs": "agree"}, "rates": {"about": "By transition-state theory, at kT/h over the highest in free energy of the top and the two sides, with no tunnelling, diffusion or count of equivalent paths. Where two fragments meet, a constant is per site, and is to be multiplied by both coverages. The adsorbate's atoms vibrate harmonically on a rigid slab, with imaginary modes and those under 50 cm⁻¹ raised to that, which understates the entropy of what is loosely bound.", "°C": [200, 300, 400], "forward": {"rev-vdW-DF2_zero_point_change_to_the_top_eV": -0.05, "rev-vdW-DF2_prefactor_over_the_top_at_300_°C_per_s": "4.5e+12", "log10_rate_constant_per_s": {"rev-vdW-DF2": [2.3, 4.1, 5.4], "r²SCAN+rVV10": [1.5, 3.5, 4.9], "optB88-vdW": [1.4, 3.4, 4.8], "RPBE": [0.4, 2.6, 4.1], "range": [1.9, 1.5, 1.3], "range_without_RPBE": [0.9, 0.7, 0.6]}}, "backward": {"rev-vdW-DF2_zero_point_change_to_the_top_eV": -0.03, "rev-vdW-DF2_prefactor_over_the_top_at_300_°C_per_s": "8.1e+12", "log10_rate_constant_per_s": {"rev-vdW-DF2": [-2.7, 0.0, 2.0], "r²SCAN+rVV10": [-3.7, -0.8, 1.2], "optB88-vdW": [-3.3, -0.5, 1.5], "RPBE": [-4.1, -1.1, 1.0], "range": [1.4, 1.1, 1.0], "range_without_RPBE": [1.0, 0.8, 0.8]}}}, "in_rev-vdW-DF2": {"apart": {"SiHCH3*": "Si to 1 Pt and 1 Si", "CH3*": "C to 1 Si", "SiH*": "Si to 2 Pt and 1 Si"}, "along_the_path": {"before": {"eV_against_the_top_on_the_structures_mesh": -0.88, "parting_C1–Si5_Å": 1.88, "bonded": "Si to 2 Pt"}, "top": {"eV_against_the_top_on_the_structures_mesh": 0.0, "parting_C1–Si5_Å": 2.15, "bonded": "C to 1 Si; Si to 2 Pt and 1 Si"}, "after": {"eV_against_the_top_on_the_structures_mesh": -1.38, "parting_C1–Si5_Å": 4.05, "bonded": "C to 1 Si; Si to 3 Pt and 2 Si"}}, "at_the_top": {"bonds_to_the_slab_Å": {"C1–Si(s)": [2.16], "Si5–Pt(s)": [2.37, 2.37], "Si5–Si(s)": [2.74]}, "own_bonds_Å": {"C1–H2": 1.11, "C1–H3": 1.1, "C1–H4": 1.1, "C1–Si5": 2.15, "Si5–H6": 1.5}, "bader_charge_e": 0.51, "bader_charges_e": {"C1": -0.81, "H2": 0.09, "H3": 0.07, "H4": 0.08, "Si5": 1.72, "H6": -0.62}, "work_function_eV": {"clean": 5.07, "with_it": 4.61}, "d_band_centre_of_the_bonded_atoms_when_clean_eV": -3.4, "largest_move_of_a_slab_atom_Å": 0.31, "wavenumbers_cm-1": "239i 105i 127 171 269 311 391 506 562 691 770 1208 1348 1364 2097 2867 2929 3018", "structure_Å": "C1 0.00 0.00 1.78; H2 0.24 -1.09 1.80; H3 0.62 0.40 2.60; H4 -1.08 -0.01 2.03; Si5 -0.13 1.93 0.84; H6 0.49 2.63 2.01; Si(s) 0.78 -0.45 -0.19; Pt(s) 1.06 1.82 -1.20; Pt(s) -1.79 2.70 -0.66"}}, "doubts": ["Some of these results are doubtful; see the notes after them."], "notes_on_the_results": {"doubts": ["The top has a second imaginary mode, of 105i cm⁻¹, so a lower structure may lie near."]}, "run_times": ["a search for a fragment's poses with the learned potential PET-MAD (102 atoms): 164 s on 16 vCPUs (AMD EPYC).", "a search for a step's saddles with the learned potential PET-MAD (102 atoms): 1,219 s on 16 vCPUs (Intel Xeon).", "rev-vdW-DF2 search for a saddle and its ends in our DFT code, with the learned potential PET-MAD choosing the steps (102 atoms): 1,094 s on 16 vCPUs (AMD EPYC).", "rev-vdW-DF2 relaxation of a slab in our DFT code (96 atoms): 43 s on 16 vCPUs (AMD EPYC).", "rev-vdW-DF2 single point on a slab in our DFT code, with a search for lower electronic states, 3 runs (96 to 102 atoms): 25 to 295 s each on 16 vCPUs (AMD EPYC).", "r²SCAN+rVV10 single point on a slab in our DFT code, with a search for lower electronic states, 2 runs (96 to 102 atoms): 137 to 278 s each on 16 vCPUs (AMD EPYC, Intel Xeon).", "optB88-vdW single point on a slab in our DFT code, with a search for lower electronic states, 2 runs (96 to 102 atoms): 42 to 72 s each on 16 vCPUs (AMD EPYC, Intel Xeon).", "RPBE single point on a slab in our DFT code, with a search for lower electronic states, 2 runs (96 to 102 atoms): 25 to 36 s each on 16 vCPUs (AMD EPYC).", "searches for saddles and their ends with a learned potential, and not DFT (102 atoms): 7 s on one shared H100.", "rev-vdW-DF2 force constants of an adsorbate by finite differences in our DFT code (102 atoms): 1,050 s on 16 vCPUs (AMD EPYC)."]}